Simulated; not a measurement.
{"formula": "Ca6Au5", "space_group": "Immm", "property": "electric field gradients and quadrupole couplings", "method": {"name": "r²SCAN", "program": "dft", "known_error": "In our tests on 74 crystals, 83 quadrupole couplings of various elements lay typically 10% from the measured ones, and within 25% four times in five, though small ones can be far off."}, "notes": ["Spin–orbit coupling is left out, which can move the gradients at and beside Au. In our tests it moved some heavy elements' by next to nothing, and Bi's in Bi₂Se₃ by over half."], "caution": "Some of these results are doubtful; see the notes after them.", "values": {"sites": null}, "structure": {"cell": {"a": 5.094, "b": 7.21, "c": 15.279}, "sites": [["Ca", "4g", 0, 0.2464, 0], ["Ca", "8l", 0, 0.2519, 0.3324], ["Au", "2b", 0, 0.5, 0.5], ["Au", "4i", 0, 0, 0.1675], ["Au", "4j", 0.5, 0, 0.3359]], "relaxed_in": "r²SCAN", "starting_structure": "a calculated one from the Alexandria database"}, "ground_state": {"method": "r²SCAN", "program": "dft", "energy_above_hull_meV_per_atom": 52, "magnetic_order": "none"}, "notes_on_the_results": {"notes": ["The gradients are for atoms at rest. Vzz is the tensor's principal value of largest size, in 10²¹ V/m², and η its asymmetry. C_Q is the size of eQVzz/h, for ¹⁹⁷Au, which has spin 3/2 and Q = +547 mb (Stone, IAEA, INDC(NDS)-0833, 2021). A site's number counts its element's sites in the structure's order. None is given as a value, since a gradient at Au didn't settle.", "At Au1, Vzz = +7.29 along b and η = 0.08, so ¹⁹⁷Au has C_Q = 96.4 MHz and its NQR line at 48.3 MHz.", "The gradient at Au2 didn't settle, since its Vzz of about +1.09 changes by 0.48 on a coarser mesh of k-points.", "At Au3, Vzz = −4.27 along b and η = 0.23, so ¹⁹⁷Au has C_Q = 56.5 MHz and its NQR line at 28.5 MHz. A coarser mesh of k-points changes it by 14%.", "By Löwdin's projections, Au1's d orbitals hold 9.70 electrons, and dxy + dx²−y² − (dxz + dyz)/2 − dz² is 0.00, with z along the axis of Vzz; Au3's d orbitals hold 9.71 electrons, and dxy + dx²−y² − (dxz + dyz)/2 − dz² is 0.00, with z along the axis of Vzz. These counts move charge from anions to cations, so they compare only between sites with like neighbours, and to about 0.03 electron. A positive imbalance makes Vzz more positive, but uneven p orbitals, which aren't counted, often outweigh it.", "Vzz at other sites: Ca1 −1.40 (with η = 0.94, so of unsure sign), Ca2 +1.59.", "At another element's site that isn't called unsure, a coarser mesh of k-points may change the gradient by up to a quarter, or by 0.04 × 10²¹ V/m² where it is small."]}, "run_times": {"this_property": ["r²SCAN single point with electric field gradients (11 atoms, 648 k-points, 800 eV cutoff): 36 s on 16 vCPUs (AMD EPYC).", "r²SCAN single point with electric field gradients (11 atoms, 320 k-points, 800 eV cutoff): 82 s on 4 vCPUs (AMD EPYC).", "r²SCAN single point (11 atoms, 320 k-points): 49 s on 4 vCPUs (AMD EPYC).", "Together these used 18 vCPU-minutes."]}}